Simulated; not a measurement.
{"layers_of": "NO", "formula": "NO", "series": "Only the coverage changes.", "face": "RhAl(110)", "about": "Part of a network of reactions for the thermal atomic layer deposition of RhAl on itself. The slab was cut from the crystal at rev-vdW-DF2's lattice (a = 2.990 Å), and is 6.4 Å thick, with its lowest 50% of atoms held and Al and Rh outermost. In rev-vdW-DF2 it had the lowest surface energy of 8 endings of 5 low-index faces that aren't polar, each in its smallest cell, at chemical potentials midway between those of the film's equilibria with its two neighbouring solids. In rev-vdW-DF2's tests of this slab with Cl, CO and an adatom, a finer k-mesh than the energies' moved an energy of adsorption by up to 0.04 eV (2.3%), a wider cell (where the site was the same) by 0.009 eV (0.5%), and more held layers by 0.06 eV (3.7%), where the percentages are of those energies' mean size.", "method": "Plane-wave PAW DFT in our DFT code. rev-vdW-DF2 made the structures and vibrations, from starts that learned potentials proposed, and r²SCAN+rVV10, optB88-vdW and RPBE are single points on those structures. optB88-vdW is close kin to rev-vdW-DF2, so their agreement shows little. RPBE has no dispersion, so it binds large fragments too weakly, to the slab and to each other. A star marks what is adsorbed. Energies are electronic, with no zero-point energy unless they say so. PET-MAD ran with D3 dispersion. The slab is Al32Rh32, with its lowest 32 atoms held, in a cell of 1.01 nm² by 22.5 Å, with a dipole correction. Its k-mesh is 2×2 shifted for structures and 3×3 for energies, which are extrapolated from a Gaussian smearing of 0.2 eV. Each energy had a search for lower electronic states. rev-vdW-DF2's also tested for a magnet, and the other methods have spin only where it found one. Each layer is the lowest that was found with every copy whole and touching the slab, and with no atom of the slab over about 1.8 Å from its site. It has to repeat with the cell, so an order that doesn't fit is missed. Copies may not come within bonding distance, of about 1.25 single bonds, except by metal, Si or B atoms, or as bare P. Nothing here tests a layer against breaking up, or against a compound of the film.", "known_errors": ["Against 9 binding energies of H, O and small molecules on Ru, Rh and Ir, derived from measurements, the mean absolute error was 0.33 eV (29% of the mean size) in rev-vdW-DF2, 0.49 (43%) in r²SCAN+rVV10, 0.33 (29%) in optB88-vdW and 0.29 (25%) in RPBE. In rev-vdW-DF2, all of them were too strong. RPBE's error is mostly that of NH₃ and two alkanes, which it binds too weakly or not at all. In rev-vdW-DF2, 7 differences between them of over 0.2 eV (0.61 on average) were 25% off, and 100% had the right sign. So rev-vdW-DF2 missed our pass mark (0.2 eV and 25%, with differences under 50% off and 85% right in sign). Trends between faces are barely tested. No measured case had a halogen, a precursor or a large ligand, or was on Mo or a compound.", "Against the 7 densest layers seen in vacuum on Ru and Rh, the mean absolute error was 0.10 of a layer (17% of the mean size) in rev-vdW-DF2, 0.14 (23%) in r²SCAN+rVV10, 0.10 (17%) in optB88-vdW and 0.08 (14%) in RPBE. Ours end where one more molecule binds by under 30 kT, partly at assumed temperatures, and Cl's and Br's were 56% and 31% too dense in rev-vdW-DF2, though slow sticking may limit the measured ones. Against 2 measured falls of binding with coverage on Ru, the mean absolute error was 0.18 eV (41% of the mean size) in rev-vdW-DF2, 0.15 (34%) in r²SCAN+rVV10, 0.18 (40%) in optB88-vdW and 0.07 (16%) in RPBE. So rev-vdW-DF2 met our pass mark (20% in the layers, and 0.2 eV and 50% in the falls). No measured case was of a large ligand, or on Mo or a compound.", "For 42 random fragments and faces, a search twice as long from another seed differed by 0.010 eV a copy on average over 216 counts (4% of their mean change with coverage), and 0.24 at worst, where no atom of the slab had moved by over 0.8 Å. Where one had, it was 0.037 eV a copy on average over 69 counts (11% of their mean change with coverage), and 0.23 at worst.", "In 54 random cases with no spin in the narrower cells, VASP's r²SCAN+rVV10 gave the changes in a copy's mean energy with coverage within 0.011 eV of this program's on average (2.4% of their mean size), and 0.05 eV at worst."], "search": "At each count the learned potential PET-MAD began 64 to 112 relaxations, of ordered and random arrangements and of changes to the lowest. Another learned potential also ranked the lowest, with short anneals. DFT relaxed up to 5 of each count, and a lower one may exist.", "reaction": "NO(g) → NO*", "how_to_read": "A further copy's energy is the mean for those added since the row before. Structures have z from the clean slab's highest atom. Only the last listed copy vibrates, with everything else still, and it needn't be a typical one.", "clean_face_in_rev-vdW-DF2": {"sides_Å": [[10.36, 0.0], [-3.45, 9.76]], "repeats_of_its_smallest_cell": 8, "work_function_eV": 5.05, "highest_atoms_Å": "Al 6.90 6.10 -2.19; Al 1.73 6.10 -2.19; Al 5.18 3.66 -2.19; Al 8.63 1.22 -2.19; Al 0.00 3.66 -2.19; Al 3.45 1.22 -2.19; Al 3.45 8.54 -2.19; Al -1.73 8.54 -2.19; Rh 4.32 6.10 -2.25; Rh -0.86 6.10 -2.25; Rh 2.59 3.66 -2.25; Rh 6.04 1.22 -2.25; Rh 7.77 3.66 -2.25; Rh 0.86 1.22 -2.25; Rh 0.86 8.54 -2.25; Rh 6.04 8.54 -2.25; Al 5.18 7.32 0.00; Al 0.00 7.32 0.00; Al 3.45 4.88 0.00; Al 6.91 2.44 0.00; Al -1.72 4.88 0.00; Al 1.73 2.44 0.00; Al 5.18 0.00 0.00; Al 0.00 0.00 0.00; Rh 6.04 4.88 -0.18; Rh 0.87 4.88 -0.19; Rh 4.32 2.44 -0.19; Rh 7.77 0.00 -0.19; Rh -0.86 2.44 -0.18; Rh 2.59 0.00 -0.19; Rh 2.59 7.32 -0.19; Rh -2.59 7.32 -0.19"}, "layers": [{"copies": 1, "per_nm²": 1.0, "each_further_copy_eV": {"rev-vdW-DF2": -1.69, "r²SCAN+rVV10": -1.6, "optB88-vdW": -1.64, "RPBE": -1.0, "range": "0.69 eV, 47% of their mean size (0.09 eV without RPBE)", "signs": "agree"}, "in_rev-vdW-DF2": {"copies_by_their_bonds": {"N to 1 Al and 2 Rh": 1}, "bonds_to_the_slab_Å": {"N–Al": "1.95", "N–Rh": "2.12"}, "mean_bader_charge_e": -0.83, "work_function_eV": 5.28, "largest_move_of_a_slab_atom_Å": 0.2, "the_last_copy's_wavenumbers_cm-1": "133 139 209 291 393 1382", "structure_Å": "N 6.29 -0.78 1.21; O 6.63 -1.03 2.37"}}, {"copies": 4, "per_nm²": 4.0, "each_further_copy_eV": {"rev-vdW-DF2": -1.55, "r²SCAN+rVV10": -1.61, "optB88-vdW": -1.54, "RPBE": -0.88, "range": "0.73 eV, 52% of their mean size (0.07 eV without RPBE)", "signs": "agree"}, "mean_of_all_copies_eV": {"rev-vdW-DF2": -1.59, "r²SCAN+rVV10": -1.61, "optB88-vdW": -1.56, "RPBE": -0.91}, "in_rev-vdW-DF2": {"copies_by_their_bonds": {"N to 1 Rh": 2, "N to 2 Al and 1 Rh; O to 1 Al": 1, "N to 2 Al and 1 Rh; O to 1 Al and 1 Rh": 1}, "bonds_to_the_slab_Å": {"N–Al": "1.86 to 2.40", "N–Rh": "1.82 to 2.02", "O–Al": "1.82 to 1.83", "O–Rh": "2.29"}, "to_the_nearest_other_copy_Å": "3.01 to 3.11", "mean_bader_charge_e": -0.9, "work_function_eV": 5.2, "largest_move_of_a_slab_atom_Å": 0.22, "the_last_copy_is_bonded": "N to 2 Al and 1 Rh; O to 1 Al and 1 Rh", "the_last_copy's_wavenumbers_cm-1": "221 267 437 474 545 686", "structure_Å": "N 4.42 2.50 1.85; O 4.67 2.70 2.96; N -2.56 7.38 1.85; O -2.53 7.43 3.01; N 7.37 4.37 1.21; O 7.41 3.04 1.63; N 0.22 1.20 1.16; O 1.69 1.36 1.33"}}, {"copies": 6, "per_nm²": 5.9, "each_further_copy_eV": {"rev-vdW-DF2": -1.57, "r²SCAN+rVV10": -1.53, "optB88-vdW": -1.5, "RPBE": -1.09, "range": "0.48 eV, 34% of their mean size (0.07 eV without RPBE)", "signs": "agree"}, "mean_of_all_copies_eV": {"rev-vdW-DF2": -1.58, "r²SCAN+rVV10": -1.58, "optB88-vdW": -1.54, "RPBE": -0.97}, "in_rev-vdW-DF2": {"copies_by_their_bonds": {"N to 1 Rh": 4, "N to 2 Al and 1 Rh; O to 1 Al": 2}, "bonds_to_the_slab_Å": {"N–Al": "1.87 to 2.41", "N–Rh": "1.82 to 2.07", "O–Al": "1.80"}, "to_the_nearest_other_copy_Å": "3.00 to 3.07", "mean_bader_charge_e": -0.7, "work_function_eV": 4.95, "largest_move_of_a_slab_atom_Å": 0.25, "the_last_copy_is_bonded": "N to 1 Rh", "the_last_copy's_wavenumbers_cm-1": "45 63 233 283 420 1763", "structure_Å": "N 7.49 4.37 1.21; O 7.75 2.93 1.40; N 4.18 9.73 1.86; O 3.85 9.50 2.95; N 7.77 7.36 1.87; O 7.83 7.33 3.03; N 1.14 7.83 1.21; O 0.88 9.28 1.40; N 0.87 4.84 1.87; O 0.83 4.87 3.03; N 4.44 2.47 1.86; O 4.78 2.71 2.95"}}, {"copies": 8, "per_nm²": 7.9, "each_further_copy_eV": {"rev-vdW-DF2": -1.53, "r²SCAN+rVV10": -1.65, "optB88-vdW": -1.57, "RPBE": -0.57, "range": "1.08 eV, 81% of their mean size (0.12 eV without RPBE)", "signs": "agree"}, "mean_of_all_copies_eV": {"rev-vdW-DF2": -1.57, "r²SCAN+rVV10": -1.6, "optB88-vdW": -1.55, "RPBE": -0.87}, "in_rev-vdW-DF2": {"copies_by_their_bonds": {"N to 1 Rh": 4, "N to 2 Al and 1 Rh; O to 1 Al and 1 Rh": 4}, "bonds_to_the_slab_Å": {"N–Al": "1.88 to 2.45", "N–Rh": "1.84 to 2.08", "O–Al": "1.81", "O–Rh": "2.35"}, "to_the_nearest_other_copy_Å": "3.01", "mean_bader_charge_e": -0.88, "work_function_eV": 5.5, "largest_move_of_a_slab_atom_Å": 0.17, "the_last_copy_is_bonded": "N to 1 Rh", "the_last_copy's_wavenumbers_cm-1": "53 63 237 312 418 1799", "structure_Å": "N 7.72 -0.02 1.81; O 7.52 -0.32 2.91; N 1.10 7.83 1.26; O 0.82 9.28 1.36; N 5.07 6.12 1.26; O 3.61 5.90 1.36; N 1.62 1.23 1.26; O 0.16 1.02 1.36; N 0.82 4.86 1.81; O 0.62 4.56 2.91; N -2.59 7.37 1.81; O -2.37 7.66 2.91; N 8.01 2.95 1.26; O 7.72 4.40 1.36; N 4.32 2.49 1.81; O 4.54 2.77 2.91"}}, {"copies": 9, "per_nm²": 8.9, "each_further_copy_eV": {"rev-vdW-DF2": -0.81, "r²SCAN+rVV10": -0.39, "optB88-vdW": -0.74, "RPBE": -0.42, "range": "0.42 eV, 71% of their mean size (0.42 eV without RPBE)", "signs": "agree"}, "mean_of_all_copies_eV": {"rev-vdW-DF2": -1.48, "r²SCAN+rVV10": -1.46, "optB88-vdW": -1.46, "RPBE": -0.82}, "in_rev-vdW-DF2": {"copies_by_their_bonds": {"N to 1 Al and 1 Rh": 4, "N to 1 Rh": 3, "N to 2 Al and 1 Rh; O to 1 Al and 1 Rh": 2}, "bonds_to_the_slab_Å": {"N–Al": "1.88 to 2.46", "N–Rh": "1.85 to 2.07", "O–Al": "1.81", "O–Rh": "2.37"}, "to_the_nearest_other_copy_Å": "2.70 to 2.86", "mean_bader_charge_e": -0.72, "work_function_eV": 5.76, "largest_move_of_a_slab_atom_Å": 0.27, "the_last_copy_is_bonded": "N to 1 Rh", "the_last_copy's_wavenumbers_cm-1": "64 102 275 325 398 1766", "structure_Å": "N 2.80 2.48 1.44; O 2.94 2.40 2.63; N -0.92 2.37 1.92; O -1.00 2.11 3.05; N 4.16 9.56 1.82; O 4.29 9.65 2.97; N 5.09 6.08 1.21; O 3.64 5.89 1.32; N -3.12 8.68 1.42; O -3.07 8.56 2.62; N 1.10 7.83 1.23; O 0.79 9.26 1.33; N 8.29 5.90 1.42; O 8.19 6.00 2.62; N 5.76 2.42 1.42; O 5.64 2.43 2.61; N 0.98 5.02 1.76; O 0.86 4.77 2.88"}}, {"copies": 10, "per_nm²": 9.9, "each_further_copy_eV": {"rev-vdW-DF2": -1.23, "r²SCAN+rVV10": -0.94, "optB88-vdW": -1.21, "RPBE": -0.45, "range": "0.78 eV, 81% of their mean size (0.29 eV without RPBE)", "signs": "agree"}, "mean_of_all_copies_eV": {"rev-vdW-DF2": -1.46, "r²SCAN+rVV10": -1.41, "optB88-vdW": -1.43, "RPBE": -0.78}, "in_rev-vdW-DF2": {"copies_by_their_bonds": {"N to 1 Rh": 4, "N to 1 Al and 1 Rh": 3, "N to 2 Al and 1 Rh": 2, "N to 2 Al and 1 Rh; O to 1 Al and 1 Rh": 1}, "bonds_to_the_slab_Å": {"N–Al": "1.88 to 2.41", "N–Rh": "1.85 to 2.13", "O–Al": "1.81", "O–Rh": "2.33"}, "to_the_nearest_other_copy_Å": "2.38 to 2.89", "mean_bader_charge_e": -0.65, "work_function_eV": 5.8, "largest_move_of_a_slab_atom_Å": 0.29, "the_last_copy_is_bonded": "N to 1 Al and 1 Rh", "the_last_copy's_wavenumbers_cm-1": "126 195 327 367 507 1493", "structure_Å": "N 4.15 2.33 1.83; O 4.35 2.82 2.86; N 7.79 7.57 1.88; O 7.64 6.98 2.86; N -0.74 2.77 1.90; O -0.79 2.15 2.88; N 4.15 9.71 1.89; O 4.28 9.97 3.01; N 2.34 4.80 1.38; O 2.15 4.85 2.56; N 5.12 6.17 1.40; O 5.14 6.05 2.60; N 1.19 7.89 1.18; O 0.89 9.29 1.33; N -0.59 5.48 1.22; O -0.52 5.08 2.40; N -2.12 10.62 1.18; O -1.86 10.36 2.38; N 6.78 3.64 1.42; O 6.72 3.75 2.61"}}, {"copies": 12, "per_nm²": 11.9, "each_further_copy_eV": {"rev-vdW-DF2": -1.36, "r²SCAN+rVV10": -1.29, "optB88-vdW": -1.31, "RPBE": -0.63, "range": "0.73 eV, 64% of their mean size (0.07 eV without RPBE)", "signs": "agree"}, "mean_of_all_copies_eV": {"rev-vdW-DF2": -1.44, "r²SCAN+rVV10": -1.39, "optB88-vdW": -1.41, "RPBE": -0.76}, "in_rev-vdW-DF2": {"copies_by_their_bonds": {"N to 1 Al and 1 Rh": 8, "N to 1 Rh": 4}, "bonds_to_the_slab_Å": {"N–Al": "1.91 to 1.92", "N–Rh": "1.86 to 2.10"}, "to_the_nearest_other_copy_Å": "1.97 to 2.57", "mean_bader_charge_e": -0.5, "work_function_eV": 5.83, "largest_move_of_a_slab_atom_Å": 0.21, "the_last_copy_is_bonded": "N to 1 Al and 1 Rh", "the_last_copy's_wavenumbers_cm-1": "104 202 301 383 496 1525", "structure_Å": "N 2.38 4.85 1.42; O 2.27 4.95 2.61; N 4.13 7.29 1.40; O 4.02 7.41 2.59; N 6.23 0.03 1.40; O 6.34 -0.09 2.59; N -0.69 4.90 1.41; O -0.59 4.78 2.60; N -1.18 9.37 1.80; O -0.91 9.77 2.87; N -2.27 7.72 1.80; O -2.54 7.32 2.87; N 4.23 2.36 1.88; O 4.41 2.64 2.99; N 6.12 4.96 1.88; O 5.93 4.69 2.99; N 7.97 2.47 1.42; O 8.09 2.37 2.61; N 5.86 9.71 1.42; O 5.73 9.81 2.60; N 0.69 2.43 1.41; O 0.59 2.54 2.60; N 1.04 7.38 1.42; O 1.18 7.28 2.60"}}, {"copies": 13, "per_nm²": 12.9, "each_further_copy_eV": {"rev-vdW-DF2": -0.05, "r²SCAN+rVV10": 0.24, "optB88-vdW": -0.04, "RPBE": 1.25, "range": "1.30 eV, 329% of their mean size (0.29 eV without RPBE)", "signs": "differ"}, "mean_of_all_copies_eV": {"rev-vdW-DF2": -1.33, "r²SCAN+rVV10": -1.27, "optB88-vdW": -1.31, "RPBE": -0.6}, "in_rev-vdW-DF2": {"copies_by_their_bonds": {"N to 2 Al and 1 Rh": 4, "N to 1 Al and 1 Rh": 4, "N to 1 Al and 2 Rh": 2, "N to 1 Rh": 2, "N to 1 Al": 1}, "bonds_to_the_slab_Å": {"N–Al": "1.91 to 2.24", "N–Rh": "1.99 to 2.21"}, "to_the_nearest_other_copy_Å": "1.98 to 2.68", "mean_bader_charge_e": -0.58, "work_function_eV": 6.38, "largest_move_of_a_slab_atom_Å": 0.2, "the_last_copy_is_bonded": "N to 1 Al", "the_last_copy's_wavenumbers_cm-1": "140 149 266 447 540 1608", "structure_Å": "N -0.26 5.79 1.35; O -0.23 5.68 2.55; N 8.26 3.19 1.36; O 8.38 3.20 2.55; N 7.64 5.57 1.30; O 7.60 5.60 2.50; N 2.38 4.39 1.39; O 2.27 4.33 2.58; N 0.10 1.17 1.39; O 0.13 1.30 2.58; N 2.67 1.77 1.29; O 2.74 1.72 2.50; N 2.39 7.60 1.82; O 2.14 7.06 2.83; N 3.98 9.86 1.82; O 4.42 10.26 2.83; N 5.66 2.63 1.43; O 5.52 2.82 2.60; N -0.60 8.43 1.43; O -0.82 8.50 2.60; N 6.35 8.16 1.33; O 6.55 8.06 2.53; N 4.78 5.93 1.33; O 4.93 5.78 2.53; N 2.04 9.55 2.01; O 1.63 9.83 3.08"}}, {"copies": 14, "per_nm²": 13.8, "each_further_copy_eV": {"rev-vdW-DF2": -0.62, "r²SCAN+rVV10": -0.59, "optB88-vdW": -0.55, "RPBE": 0.5, "range": "1.12 eV, 198% of their mean size (0.07 eV without RPBE)", "signs": "differ, but only by RPBE's"}, "mean_of_all_copies_eV": {"rev-vdW-DF2": -1.28, "r²SCAN+rVV10": -1.22, "optB88-vdW": -1.25, "RPBE": -0.52}, "in_rev-vdW-DF2": {"copies_by_their_bonds": {"N to 2 Al and 1 Rh": 4, "N to 1 Al and 1 Rh": 3, "N to 1 Al and 2 Rh": 3, "N to 1 Al": 2, "N to 1 Rh": 2}, "bonds_to_the_slab_Å": {"N–Al": "1.89 to 2.40", "N–Rh": "1.97 to 2.26"}, "to_the_nearest_other_copy_Å": "1.85 to 2.54", "mean_bader_charge_e": -0.54, "work_function_eV": 6.39, "largest_move_of_a_slab_atom_Å": 0.3, "the_last_copy_is_bonded": "N to 1 Al and 1 Rh", "the_last_copy's_wavenumbers_cm-1": "193 206 299 442 515 1515", "structure_Å": "N -0.18 5.91 1.34; O -0.14 5.77 2.54; N 8.14 2.80 1.37; O 8.18 2.88 2.56; N 7.69 5.38 1.27; O 7.62 5.41 2.48; N 2.34 4.26 1.36; O 2.24 4.36 2.56; N 0.65 0.36 1.78; O 0.84 0.01 2.89; N 3.00 1.81 1.38; O 3.16 1.80 2.57; N 2.41 7.59 1.79; O 2.16 7.09 2.82; N 4.07 9.73 1.82; O 4.62 10.00 2.82; N 5.74 3.16 1.28; O 5.66 3.23 2.48; N -0.38 8.54 1.47; O -0.47 8.59 2.65; N 6.30 7.91 1.36; O 6.43 7.68 2.54; N 4.68 5.90 1.32; O 4.82 5.84 2.53; N 2.23 9.69 2.04; O 1.88 9.96 3.13; N 0.54 2.20 1.64; O 0.43 2.68 2.73"}}, {"copies": 16, "per_nm²": 15.8, "each_further_copy_eV": {"rev-vdW-DF2": 0.19, "r²SCAN+rVV10": 0.18, "optB88-vdW": 0.28, "RPBE": 1.63, "range": "1.45 eV, 254% of their mean size (0.10 eV without RPBE)", "signs": "agree"}, "mean_of_all_copies_eV": {"rev-vdW-DF2": -1.1, "r²SCAN+rVV10": -1.04, "optB88-vdW": -1.06, "RPBE": -0.26}, "in_rev-vdW-DF2": {"copies_by_their_bonds": {"N to 1 Al and 1 Rh": 6, "N to 1 Al and 2 Rh": 4, "N to 2 Al and 1 Rh": 2, "N to 2 Rh": 2, "N to 2 Al": 2}, "bonds_to_the_slab_Å": {"N–Al": "1.90 to 2.28", "N–Rh": "2.00 to 2.47"}, "to_the_nearest_other_copy_Å": "2.44 to 2.55", "mean_bader_charge_e": -0.57, "work_function_eV": 6.39, "largest_move_of_a_slab_atom_Å": 0.36, "the_last_copy_is_bonded": "N to 1 Al and 2 Rh", "the_last_copy's_wavenumbers_cm-1": "195 213 298 439 519 1537", "structure_Å": "N 4.15 -0.38 1.44; O 4.07 -0.31 2.63; N -1.14 7.52 1.41; O -1.25 7.62 2.59; N 3.03 2.09 1.41; O 3.15 2.04 2.59; N 6.18 8.09 1.39; O 6.27 8.00 2.59; N 7.91 3.20 1.39; O 8.00 3.12 2.59; N 1.30 6.97 1.41; O 1.43 6.92 2.59; N 2.42 4.50 1.44; O 2.34 4.57 2.63; N 3.41 8.80 1.41; O 3.42 8.77 2.58; N 5.97 1.41 1.39; O 5.95 1.45 2.59; N -0.57 5.15 1.46; O -0.46 5.06 2.64; N 4.25 6.30 1.39; O 4.22 6.34 2.59; N 7.38 5.61 1.33; O 7.24 5.68 2.51; N 5.14 3.91 1.41; O 5.15 3.89 2.58; N 1.16 0.27 1.46; O 1.27 0.18 2.64; N 9.11 0.72 1.33; O 8.96 0.79 2.51; N 0.58 2.64 1.41; O 0.48 2.73 2.59"}}], "denser_layers": "With 17 copies PET-MAD's relaxations left no such layer: two copies came within bonding distance (29 starts); a copy rose out of contact with the slab (3 starts). DFT didn't try that count. So the last row is where the search ended, and a real layer may saturate before or after it.", "unevenness": "In rev-vdW-DF2 these counts lie above patches of a thinner and a denser layer: 9 (0.38 eV a cell), 10 (0.34 eV a cell), 13 (0.28 eV a cell). Either the copies gather into islands, or the cell or the search missed a lower arrangement.", "lower_structures": ["In rev-vdW-DF2, with 13 in the cell, a start in which two copies came within bonding distance ended 0.24 eV a cell lower, so that layer is at best metastable.", "In rev-vdW-DF2, with 16 in the cell, a start in which two copies came within bonding distance ended 0.25 eV a cell lower, so that layer is at best metastable."], "whether_the_methods_agree_on_further_copies": {"margin_eV": 0.05, "on_each_member's_sign": {"agree": 8, "disagree": 1, "too_close_to_tell": 1}, "on_each_pair's_order": {"agree": 35, "disagree": 6, "too_close_to_tell": 4}}, "run_times": ["a search for a fragment's layers with the learned potential PET-MAD (104 atoms): 3,081 s on 16 vCPUs (AMD EPYC).", "anneals by molecular dynamics, and relaxations with a learned potential, and not DFT, 10 runs (66 to 96 atoms): 88 to 132 s each on one shared H100.", "relaxations with a learned potential, and not DFT, 10 runs (66 to 96 atoms): 1 to 3 s each on one shared H100.", "rev-vdW-DF2 relaxation of a slab in our DFT code, 41 runs (64 to 96 atoms): 21 to 312 s each on 16 vCPUs (AMD EPYC).", "rev-vdW-DF2 single point on a slab in our DFT code, with a search for lower electronic states, 12 runs (64 to 96 atoms): 12 to 347 s each on 16 vCPUs (AMD EPYC).", "r²SCAN+rVV10 single point on a slab in our DFT code, with a search for lower electronic states, 11 runs (64 to 96 atoms): 55 to 163 s each on 16 vCPUs (AMD EPYC).", "optB88-vdW single point on a slab in our DFT code, with a search for lower electronic states, 11 runs (64 to 96 atoms): 19 to 54 s each on 16 vCPUs (AMD EPYC).", "RPBE single point on a slab in our DFT code, with a search for lower electronic states, 11 runs (64 to 96 atoms): 16 to 41 s each on 16 vCPUs (AMD EPYC).", "rev-vdW-DF2 force constants of an adsorbate by finite differences in our DFT code, 10 runs (66 to 96 atoms): 144 to 239 s each on 16 vCPUs (AMD EPYC)."]}